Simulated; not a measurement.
{"formula": "W3Ge", "space_group": "Pm-3n", "property": "Bader charges", "method": {"name": "r²SCAN, with Bader's analysis of the density", "program": "our DFT code", "known_error": "In our tests on over 100 crystals, our DFT code's and VASP's mean charges of an element differed by 0.01 e in the median, and by about 0.3 e at most, in perchlorates, where our DFT code's match a calculation with all the electrons."}, "notes": ["A Bader charge is not an oxidation state: in a salt it's usually smaller, and in an alloy it also counts how the atoms share the space.", "Our own script averages the atoms' charges, and gives any maximum of the density on a bond between two like atoms of a non-metal or metalloid to those atoms.", "Electrons between the atoms, as in an electride, count as an atom's unless the density has a maximum there.", "The values leave out spin–orbit coupling."], "structure": {"cell": {"a": 4.963}, "sites": [["W", "6c", 0.25, 0, 0.5], ["Ge", "2a", 0, 0, 0]], "relaxed_in": "r²SCAN", "starting_structure": "a calculated one from the Alexandria database"}, "values": {"mean_charges_e": {"W": 0.16, "Ge": -0.49}, "mean_basin_volumes_Å3": {"W": 15.5, "Ge": 14.5}}, "ground_state": {"method": "r²SCAN", "program": "our DFT code", "energy_above_hull_meV_per_atom": 176, "magnetic_order": "none"}, "run_times": {"this_property": ["Our DFT code, r²SCAN single point with Bader charges (8 atoms, 686 k-points): 15 s on 4 vCPUs (AMD EPYC)."]}}